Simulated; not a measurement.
{"series": "On the (10-14) face of a dichloride of the CdCl₂ type, a metal atom takes 2 acnac in exchange for the surface's halide", "what_changes": "the compound", "about": "These values are gathered from the members' own records, and the series may have further members that aren't given here. A pair of members is compared in the methods that have both. The methods disagree on it if two put it in opposite orders, each by more than any stated margin, and it's otherwise too close to tell if one is within that margin. Signs are counted likewise. A percentage is null where the mean size is within the margin. Agreement between methods doesn't show that they're right.", "quantities": [{"quantity": "the energy to take up the last ligand from its acid, in eV", "methods_and_checks": ["A model of a step in thermal atomic layer etching. Materials and reagents are varied systematically, so this pair needn't be a known or workable etch. Each value is the energy of its equation's right side less the left, so a large positive one is a very unfavourable step. What isn't in square brackets is a gas. Each gas is the one written molecule, though some would condense or form dimers, as those of Al and Ga do strongly. Plane-wave PAW DFT, with no zero-point terms. Learned potentials proposed the structures, r²SCAN+rVV10 converged them, and any other method is a single point on those. RPBE has no dispersion term, so can put a state that dispersion binds, as it does a large adsorbed molecule, far too high. This sort missed our check against the temperatures at which chlorosilanes and TiCl₄ begin to etch fluoride powders, which tests only an order. Over 17 cases, the energy of an atom's whole removal from one flat face in r²SCAN+rVV10 put 28 of 38 like pairs (74%) in the measured order, where the mark was 75% and chance gives 50%. Those cases rest on seven slabs, and no other ligand or sort of surface was tested. With two or more ligands on the atom, one search alone can miss a far lower form. "], "members": [{"member": "MgCl₂", "note": "[Mg with 1 acnac] + Hacnac → [Mg with 2 acnac] + HCl. acnac is 4-iminopent-2-en-2-olate.", "r²SCAN+rVV10": 0.18, "HSE06-D3(BJ)": 0.24, "rev-vdW-DF2": 0.21, "RPBE": 1.01, "ωB97M-V": 0.07}, {"member": "MnCl₂", "note": "[Mn with 1 acnac] + Hacnac → [Mn with 2 acnac] + HCl. acnac is 4-iminopent-2-en-2-olate. Its own record lists a doubt.", "r²SCAN+rVV10": 0.35, "HSE06-D3(BJ)": 0.46, "rev-vdW-DF2": 0.41, "RPBE": 1.23, "ωB97M-V": 0.3}, {"member": "NiCl₂", "note": "[Ni with 1 acnac] + Hacnac → [Ni with 2 acnac] + HCl. acnac is 4-iminopent-2-en-2-olate.", "r²SCAN+rVV10": 0.12, "HSE06-D3(BJ)": 0.25, "rev-vdW-DF2": 0.18, "RPBE": 0.97}], "agreement": {"margin": 0.03, "all methods but RPBE": {"on_each_member's_sign": {"agree": 3, "disagree": 0}, "on_each_pair's_order": {"agree": 2, "disagree": 0, "too_close_to_tell": 1}}, "all methods": {"on_each_member's_sign": {"agree": 3, "disagree": 0}, "on_each_pair's_order": {"agree": 2, "disagree": 0, "too_close_to_tell": 1}}, "HSE06-D3(BJ) against r²SCAN+rVV10": {"on_each_member's_sign": {"agree": 3, "disagree": 0}, "on_each_pair's_order": {"agree": 2, "disagree": 0, "too_close_to_tell": 1}, "mean_difference": 0.1, "mean_absolute_difference_as_percent_of_the_mean_size": 46.2, "mean_absolute_difference_in_changes_between_members_as_percent_of_their_mean_size": 30.4}, "rev-vdW-DF2 against r²SCAN+rVV10": {"on_each_member's_sign": {"agree": 3, "disagree": 0}, "on_each_pair's_order": {"agree": 2, "disagree": 0, "too_close_to_tell": 1}, "mean_difference": 0.05, "mean_absolute_difference_as_percent_of_the_mean_size": 23.1, "mean_absolute_difference_in_changes_between_members_as_percent_of_their_mean_size": 13.0}, "ωB97M-V against r²SCAN+rVV10": {"on_each_member's_sign": {"agree": 2, "disagree": 0}, "on_each_pair's_order": {"agree": 1, "disagree": 0}, "mean_difference": -0.08, "mean_absolute_difference_as_percent_of_the_mean_size": 30.2, "mean_absolute_difference_in_changes_between_members_as_percent_of_their_mean_size": 35.3}, "RPBE against r²SCAN+rVV10": {"on_each_member's_sign": {"agree": 3, "disagree": 0}, "on_each_pair's_order": {"agree": 3, "disagree": 0}, "mean_difference": 0.853, "mean_absolute_difference_as_percent_of_the_mean_size": 393.8, "mean_absolute_difference_in_changes_between_members_as_percent_of_their_mean_size": 21.7}}}, {"quantity": "the energy for the atom to leave with its ligands, in eV", "methods_and_checks": ["A model of a step in thermal atomic layer etching. Materials and reagents are varied systematically, so this pair needn't be a known or workable etch. Each value is the energy of its equation's right side less the left, so a large positive one is a very unfavourable step. What isn't in square brackets is a gas. Each gas is the one written molecule, though some would condense or form dimers, as those of Al and Ga do strongly. Plane-wave PAW DFT, with no zero-point terms. Learned potentials proposed the structures, r²SCAN+rVV10 converged them, and any other method is a single point on those. RPBE has no dispersion term, so can put a state that dispersion binds, as it does a large adsorbed molecule, far too high. This sort missed our check against the temperatures at which chlorosilanes and TiCl₄ begin to etch fluoride powders, which tests only an order. Over 17 cases, the energy of an atom's whole removal from one flat face in r²SCAN+rVV10 put 28 of 38 like pairs (74%) in the measured order, where the mark was 75% and chance gives 50%. Those cases rest on seven slabs, and no other ligand or sort of surface was tested. With two or more ligands on the atom, one search alone can miss a far lower form. "], "members": [{"member": "MgCl₂", "note": "[Mg with 2 acnac] → [vacancy] + Mg(acnac)₂.", "r²SCAN+rVV10": 2.57, "HSE06-D3(BJ)": 2.64, "rev-vdW-DF2": 2.28, "RPBE": 0.17, "ωB97M-V": 2.8}, {"member": "MnCl₂", "note": "[Mn with 2 acnac] → [vacancy] + Mn(acnac)₂. In r²SCAN+rVV10 another spin of Mn(acnac)₂ lies within 0.3 eV, which the other methods didn't calculate and may prefer. The Mn ion's spin changes, on which methods differ much. Its own record lists a doubt.", "r²SCAN+rVV10": 2.36, "HSE06-D3(BJ)": 3.02, "rev-vdW-DF2": 1.39, "RPBE": -0.58, "ωB97M-V": 3.45}, {"member": "NiCl₂", "note": "[Ni with 2 acnac] → [vacancy] + Ni(acnac)₂. The Ni ion's spin changes, on which methods differ much.", "r²SCAN+rVV10": 2.26, "HSE06-D3(BJ)": 2.2, "rev-vdW-DF2": 1.3, "RPBE": -1.01}], "agreement": {"margin": 0.03, "all methods but RPBE": {"on_each_member's_sign": {"agree": 3, "disagree": 0}, "on_each_pair's_order": {"agree": 2, "disagree": 1}}, "all methods": {"on_each_member's_sign": {"agree": 1, "disagree": 2}, "on_each_pair's_order": {"agree": 2, "disagree": 1}}, "HSE06-D3(BJ) against r²SCAN+rVV10": {"on_each_member's_sign": {"agree": 3, "disagree": 0}, "on_each_pair's_order": {"agree": 2, "disagree": 1}, "mean_difference": 0.223, "mean_absolute_difference_as_percent_of_the_mean_size": 11.0, "mean_absolute_difference_in_changes_between_members_as_percent_of_their_mean_size": 232.3}, "rev-vdW-DF2 against r²SCAN+rVV10": {"on_each_member's_sign": {"agree": 3, "disagree": 0}, "on_each_pair's_order": {"agree": 3, "disagree": 0}, "mean_difference": -0.74, "mean_absolute_difference_as_percent_of_the_mean_size": 30.9, "mean_absolute_difference_in_changes_between_members_as_percent_of_their_mean_size": 219.4}, "ωB97M-V against r²SCAN+rVV10": {"on_each_member's_sign": {"agree": 2, "disagree": 0}, "on_each_pair's_order": {"agree": 0, "disagree": 1}, "mean_difference": 0.66, "mean_absolute_difference_as_percent_of_the_mean_size": 26.8, "mean_absolute_difference_in_changes_between_members_as_percent_of_their_mean_size": 409.5}, "RPBE against r²SCAN+rVV10": {"on_each_member's_sign": {"agree": 1, "disagree": 2}, "on_each_pair's_order": {"agree": 3, "disagree": 0}, "mean_difference": -2.87, "mean_absolute_difference_as_percent_of_the_mean_size": 119.7, "mean_absolute_difference_in_changes_between_members_as_percent_of_their_mean_size": 280.6}}}, {"quantity": "the energy of the whole removal from this site, in eV", "methods_and_checks": ["A model of a step in thermal atomic layer etching. Materials and reagents are varied systematically, so this pair needn't be a known or workable etch. Each value is the energy of its equation's right side less the left, so a large positive one is a very unfavourable step. What isn't in square brackets is a gas. Each gas is the one written molecule, though some would condense or form dimers, as those of Al and Ga do strongly. Plane-wave PAW DFT, with no zero-point terms. Learned potentials proposed the structures, r²SCAN+rVV10 converged them, and any other method is a single point on those. RPBE has no dispersion term, so can put a state that dispersion binds, as it does a large adsorbed molecule, far too high. This sort missed our check against the temperatures at which chlorosilanes and TiCl₄ begin to etch fluoride powders, which tests only an order. Over 17 cases, the energy of an atom's whole removal from one flat face in r²SCAN+rVV10 put 28 of 38 like pairs (74%) in the measured order, where the mark was 75% and chance gives 50%. Those cases rest on seven slabs, and no other ligand or sort of surface was tested. With two or more ligands on the atom, one search alone can miss a far lower form. "], "members": [{"member": "MgCl₂", "note": "[surface] + 2 Hacnac → [vacancy] + Mg(acnac)₂ + 2 HCl.", "r²SCAN+rVV10": 2.84, "HSE06-D3(BJ)": 2.99, "rev-vdW-DF2": 2.6, "RPBE": 1.74, "ωB97M-V": 2.85}, {"member": "MnCl₂", "note": "[surface] + 2 Hacnac → [vacancy] + Mn(acnac)₂ + 2 HCl. In r²SCAN+rVV10 another spin of Mn(acnac)₂ lies within 0.3 eV, which the other methods didn't calculate and may prefer. The Mn ion's spin changes, on which methods differ much. Its own record lists a doubt.", "r²SCAN+rVV10": 3.01, "HSE06-D3(BJ)": 3.83, "rev-vdW-DF2": 2.14, "RPBE": 1.49, "ωB97M-V": 3.97}, {"member": "NiCl₂", "note": "[surface] + 2 Hacnac → [vacancy] + Ni(acnac)₂ + 2 HCl. The Ni ion's spin changes, on which methods differ much.", "r²SCAN+rVV10": 2.38, "HSE06-D3(BJ)": 2.68, "rev-vdW-DF2": 1.49, "RPBE": 0.81, "ωB97M-V": 2.71}], "agreement": {"margin": 0.03, "all methods but RPBE": {"on_each_member's_sign": {"agree": 3, "disagree": 0}, "on_each_pair's_order": {"agree": 2, "disagree": 1}}, "all methods": {"on_each_member's_sign": {"agree": 3, "disagree": 0}, "on_each_pair's_order": {"agree": 2, "disagree": 1}}, "HSE06-D3(BJ) against r²SCAN+rVV10": {"on_each_member's_sign": {"agree": 3, "disagree": 0}, "on_each_pair's_order": {"agree": 3, "disagree": 0}, "mean_difference": 0.423, "mean_absolute_difference_as_percent_of_the_mean_size": 15.4, "mean_absolute_difference_in_changes_between_members_as_percent_of_their_mean_size": 106.3}, "rev-vdW-DF2 against r²SCAN+rVV10": {"on_each_member's_sign": {"agree": 3, "disagree": 0}, "on_each_pair's_order": {"agree": 2, "disagree": 1}, "mean_difference": -0.667, "mean_absolute_difference_as_percent_of_the_mean_size": 24.3, "mean_absolute_difference_in_changes_between_members_as_percent_of_their_mean_size": 103.2}, "ωB97M-V against r²SCAN+rVV10": {"on_each_member's_sign": {"agree": 3, "disagree": 0}, "on_each_pair's_order": {"agree": 3, "disagree": 0}, "mean_difference": 0.433, "mean_absolute_difference_as_percent_of_the_mean_size": 15.8, "mean_absolute_difference_in_changes_between_members_as_percent_of_their_mean_size": 150.8}, "RPBE against r²SCAN+rVV10": {"on_each_member's_sign": {"agree": 3, "disagree": 0}, "on_each_pair's_order": {"agree": 2, "disagree": 1}, "mean_difference": -1.4, "mean_absolute_difference_as_percent_of_the_mean_size": 50.9, "mean_absolute_difference_in_changes_between_members_as_percent_of_their_mean_size": 74.6}}}, {"quantity": "the energy of the whole removal from the bulk crystal, in eV", "methods_and_checks": ["A model of a step in thermal atomic layer etching. Materials and reagents are varied systematically, so this pair needn't be a known or workable etch. Each value is the energy of its equation's right side less the left, so a large positive one is a very unfavourable step. What isn't in square brackets is a gas. Each gas is the one written molecule, though some would condense or form dimers, as those of Al and Ga do strongly. Plane-wave PAW DFT, with no zero-point terms. Learned potentials proposed the structures, r²SCAN+rVV10 converged them, and any other method is a single point on those. RPBE has no dispersion term, so can put a state that dispersion binds, as it does a large adsorbed molecule, far too high. This sort missed our check against the temperatures at which chlorosilanes and TiCl₄ begin to etch fluoride powders, which tests only an order. Over 17 cases, the energy of an atom's whole removal from one flat face in r²SCAN+rVV10 put 28 of 38 like pairs (74%) in the measured order, where the mark was 75% and chance gives 50%. Those cases rest on seven slabs, and no other ligand or sort of surface was tested. With two or more ligands on the atom, one search alone can miss a far lower form. "], "members": [{"member": "MgCl₂", "note": "[Mg's share of the crystal] + 2 Hacnac → Mg(acnac)₂ + 2 HCl.", "r²SCAN+rVV10": 2.16, "HSE06-D3(BJ)": 2.3, "rev-vdW-DF2": 1.94, "RPBE": 1.28, "ωB97M-V": 2.16}, {"member": "MnCl₂", "note": "[Mn's share of the crystal] + 2 Hacnac → Mn(acnac)₂ + 2 HCl. In r²SCAN+rVV10 another spin of Mn(acnac)₂ lies within 0.3 eV, which the other methods didn't calculate and may prefer. The Mn ion's spin changes, on which methods differ much. Its own record lists a doubt.", "r²SCAN+rVV10": 2.5, "HSE06-D3(BJ)": 3.22, "rev-vdW-DF2": 1.73, "RPBE": 1.29, "ωB97M-V": 3.35}, {"member": "NiCl₂", "note": "[Ni's share of the crystal] + 2 Hacnac → Ni(acnac)₂ + 2 HCl. The Ni ion's spin changes, on which methods differ much.", "r²SCAN+rVV10": 1.57, "HSE06-D3(BJ)": 1.94, "rev-vdW-DF2": 0.77, "RPBE": 0.31, "ωB97M-V": 1.87}], "agreement": {"margin": 0.03, "all methods but RPBE": {"on_each_member's_sign": {"agree": 3, "disagree": 0}, "on_each_pair's_order": {"agree": 2, "disagree": 1}}, "all methods": {"on_each_member's_sign": {"agree": 3, "disagree": 0}, "on_each_pair's_order": {"agree": 2, "disagree": 1}}, "HSE06-D3(BJ) against r²SCAN+rVV10": {"on_each_member's_sign": {"agree": 3, "disagree": 0}, "on_each_pair's_order": {"agree": 3, "disagree": 0}, "mean_difference": 0.41, "mean_absolute_difference_as_percent_of_the_mean_size": 19.7, "mean_absolute_difference_in_changes_between_members_as_percent_of_their_mean_size": 62.4}, "rev-vdW-DF2 against r²SCAN+rVV10": {"on_each_member's_sign": {"agree": 3, "disagree": 0}, "on_each_pair's_order": {"agree": 2, "disagree": 1}, "mean_difference": -0.597, "mean_absolute_difference_as_percent_of_the_mean_size": 28.7, "mean_absolute_difference_in_changes_between_members_as_percent_of_their_mean_size": 62.4}, "ωB97M-V against r²SCAN+rVV10": {"on_each_member's_sign": {"agree": 3, "disagree": 0}, "on_each_pair's_order": {"agree": 3, "disagree": 0}, "mean_difference": 0.383, "mean_absolute_difference_as_percent_of_the_mean_size": 18.5, "mean_absolute_difference_in_changes_between_members_as_percent_of_their_mean_size": 91.4}, "RPBE against r²SCAN+rVV10": {"on_each_member's_sign": {"agree": 3, "disagree": 0}, "on_each_pair's_order": {"agree": 2, "disagree": 0, "too_close_to_tell": 1}, "mean_difference": -1.12, "mean_absolute_difference_as_percent_of_the_mean_size": 53.8, "mean_absolute_difference_in_changes_between_members_as_percent_of_their_mean_size": 40.9}}}]}